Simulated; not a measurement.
{"formula": "Th2Ag", "space_group": "I4/mcm", "property": "Bader charges", "method": {"name": "r²SCAN, with Bader's analysis of the density", "program": "our DFT code", "known_error": "In our tests on over 100 crystals, our DFT code's and VASP's mean charges of an element differed by 0.01 e in the median, and by about 0.3 e at most, in perchlorates, where our DFT code's match a calculation with all the electrons."}, "notes": ["A Bader charge is not an oxidation state: in a salt it's usually smaller, and in an alloy it also counts how the atoms share the space.", "Our own script averages the atoms' charges, and gives any maximum of the density on a bond between two like atoms of a non-metal or metalloid to those atoms.", "Electrons between the atoms, as in an electride, count as an atom's unless the density has a maximum there.", "The values leave out spin–orbit coupling."], "structure": {"cell": {"a": 7.612, "c": 5.803}, "sites": [["Th", "8h", 0.1546, 0.6546, 0], ["Ag", "4a", 0, 0, 0.25]], "relaxed_in": "r²SCAN", "starting_structure": "a measured one from the Crystallography Open Database"}, "values": {"mean_charges_e": {"Th": 0.56, "Ag": -1.12}, "mean_basin_volumes_Å3": {"Th": 30.1, "Ag": 23.8}}, "ground_state": {"method": "r²SCAN", "program": "our DFT code", "energy_above_hull_meV_per_atom": 16, "magnetic_order": "none"}, "run_times": {"this_property": ["Our DFT code, r²SCAN single point with Bader charges (6 atoms, 9×9×9 k-mesh): 18 s on 4 vCPUs (AMD EPYC)."]}}